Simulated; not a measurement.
{"formula": "InVO4", "space_group": "P2/c", "property": "spin–orbit splittings at the band edges", "method": {"name": "r²SCAN with spin–orbit coupling", "program": "dft", "known_error": "In our tests on 11 semiconductors with no atom heavier than tellurium, r²SCAN's split-off energies were typically 5% under the measured ones (in Carrier and Wei, arXiv:cond-mat/0403409), while its gaps are usually too narrow, and its spin splittings have had only one test against measurement (Sakano et al., arXiv:1205.3005)."}, "notes": ["The bands, and so the gap, were made self-consistent with spin–orbit coupling, with no atom moved.", "The crystal has an inversion, which with time reversal keeps every level twofold, so no band's spins are split.", "Coordinates of k are in the reciprocal axes of the conventional cell.", "The remaining notes are on the crystal's structure and ground state.", "A real form can lie above another if it is made at high pressure or temperature. DFT can also misrank two forms, as r²SCAN puts rutile above anatase, and hcp Co above bcc.", "The gap in r²SCAN is typically 20 to 30% too narrow, by our tests."], "structure": {"cell": {"a": 4.737, "b": 5.631, "c": 4.942, "beta": 92.14}, "sites": [["In", "2e", 0, 0.2005, 0.25], ["V", "2f", 0.5, 0.681, 0.25], ["O", "4g", 0.2515, 0.1235, 0.6111], ["O", "4g", 0.2897, 0.4033, 0.0441]], "relaxed_in": "r²SCAN", "starting_structure": "a calculated one from the Materials Project"}, "values": {"r²SCAN_gap_without_the_coupling_eV": 1.98, "r²SCAN_gap_with_the_coupling_eV": 1.98, "valence_top_at": "zone-boundary point k = (0, 0.5, 0)", "conduction_bottom_at": "zone-boundary point k = (0, 0.5, 0)", "valence_spin_splitting_meV": 0, "valence_spin_splitting_coefficient_α_eV_Å": 0, "conduction_spin_splitting_meV": 0, "conduction_spin_splitting_coefficient_α_eV_Å": 0}, "ground_state": {"method": "r²SCAN", "program": "dft", "energy_above_hull_meV_per_atom": 57, "magnetic_order": "none"}, "notes_on_the_results": {"notes": ["Without the coupling, neither edge is a threefold level that lies clear of the other bands, so no split-off energy is given.", "The remaining notes are on the crystal's structure and ground state.", "The crystal lies 57 meV per atom above another structure of this formula, a measured one (COD 2106117) in space group Cmcm."]}, "run_times": {"this_property": ["r²SCAN+SOC single point with band energies (12 atoms, 72 k-points, with a search for the band edges): 1.7 min on 16 vCPUs (Intel Xeon)."]}}